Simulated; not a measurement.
{"formula": "MgPSeS2", "space_group": "C2/m", "property": "point defect", "of": {"defect": "F on S's site"}, "method": {"name": "HSE06 supercell at one k-point, with the atoms held where r²SCAN+rVV10 left them after a search in PBEsol, and corrected for its size", "program": "VASP 6.6.1, with our DFT code for the band gap and the permittivities, and pydefect 0.10.1 for the correction"}, "notes": ["Charges from +1 to −1 were calculated, in a supercell of 50 atoms whose images lie 10.6 Å apart. There, at one mean-value k-point, away from Γ, VASP relaxed eleven defect structures with PBEsol, and then, with r²SCAN+rVV10, the best at each charge that the defect held. A relaxation stops, often at its first step in the second functional, once it is predicted to gain under 4 meV more in the first or 8 meV in the second, and that gain is counted. One that runs out of steps may have up to 50 meV left. The size correction (after Kumagai and Oba) uses a static permittivity of 4.5 to 9.5 by axis.", "Only the nearest neighbours are listed, so longer bonds may be left out.", "The remaining notes are on the crystal's structure and ground state.", "The gap in r²SCAN+rVV10 is typically 20 to 30% too narrow, by our tests."], "caution": "Some of these results are doubtful; see the notes after them.", "structure": {"cell": {"a": 6.222, "b": 10.607, "c": 6.987, "beta": 106.26}, "sites": [["Mg", "4g", 0, 0.1696, 0], ["P", "4i", 0.4397, 0, 0.836], ["Se", "4i", 0.2545, 0, 0.2606], ["S", "8j", 0.2409, 0.3385, 0.239]], "relaxed_in": "r²SCAN+rVV10", "starting_structure": "a calculated one from the Open Quantum Materials Database"}, "values": {"host_band_gap_eV": 3.45, "stable_charges": [1, 0, -1], "transition_levels": [{"charges": "+1/0", "above_valence_band_eV": 1.12, "below_conduction_band_eV": 2.33}, {"charges": "0/-1", "above_valence_band_eV": 1.16, "below_conduction_band_eV": 2.29}]}, "ground_state": {"method": "r²SCAN+rVV10", "program": "our DFT code", "energy_above_hull_meV_per_atom": 5, "magnetic_order": "none"}, "notes_on_the_results": {"notes": ["VASP then ran HSE06 on three of the defect's structures and on the perfect cell, with the atoms held. Those are the states that were stable in r²SCAN or might become so, and the hybrid hasn't tested any other charge. The valence-band top is the perfect cell's highest level, moved by r²SCAN's step from its k-point to the true top, and the gap of 3.4 eV is HSE06's by our DFT code.", "As the Fermi level rises through the gap, the defect's charge goes from +1 to 0, then −1. (+1/0) lies 1.12 eV above the valence-band top and 2.33 eV below the conduction-band bottom. (0/−1) lies 1.16 eV above the valence-band top and 2.29 eV below the conduction-band bottom.", "Counting from the valence-band top, the study from r²SCAN+rVV10's energies, in the same gap, has (+1/0) at 0.84 eV; (0/−1) at 1.24 eV.", "At a charge of +1, it has 1 P at 1.63 Å, where S had 1 P at 2.03 Å, and lies 0.6 Å off the site. At a charge of 0, with one unpaired electron and 78% of the atoms' spin on one P, one Se and one S, it has 2 Mg at 1.92 Å, where S had 1 P at 2.03 Å (of which 1 P is now 2.73 Å away), and lies 1.0 Å off the site. At a charge of −1, it has 2 Mg at 1.90 Å, where S had 1 P at 2.03 Å (of which 1 P is now 2.75 Å away), and lies 1.1 Å off the site.", "At a charge of +1, HSE06 leaves a force of 0.8 eV/Å, net of any in the perfect cell, on an atom, so that state might gain up to some tenths of an eV by relaxing.", "The charge 0 is stable by only 0.02 eV, which is within this method's error, so it may not be stable at all. HSE06 often makes so wide a gap too narrow, by a few tenths of an eV or, in the widest, by over 2 eV, so levels may lie further from one edge or both than is given, and one just inside the true gap may be missed."], "on_the_method": {"known_error": "Twenty donors' levels were 0.13 eV from measured ones on average, but the eight deeper than 0.1 eV were 0.3 off and the worst 1.2."}}, "run_times": {"this_property": ["Our DFT code, r²SCAN single point, 2 runs (10 atoms): 9 s (45 k-points) and 19 s (180 k-points) on 4 vCPUs (AMD EPYC).", "Our DFT code, r²SCAN single point with band energies (10 atoms, 45 k-points, bands at 99 k-points): 7 s on 16 vCPUs (AMD EPYC).", "Our DFT code, r²SCAN single point with band energies, 2 runs (10 atoms, 45 k-points): 10 s (bands at 11 k-points) and 13 s (bands at 33 k-points) on 4 vCPUs (AMD EPYC).", "Our DFT code, HSE06 single point with band energies (10 atoms, 45 k-points, bands at 3 k-points): 38 s on 16 vCPUs (AMD EPYC).", "Our DFT code, r²SCAN single point with band energies (10 atoms, 100 k-points, bands at 4 k-points): 13 s on 4 vCPUs (Intel Xeon).", "Our DFT code, r²SCAN DFPT Γ-point phonons, permittivity and Born charges with their ground state (10 atoms, 84 k-points, further k-points of its own for the field's response): 57 s on 16 vCPUs (Intel Xeon).", "pydefect, finite-size charge corrections, 12 runs: 2 to 3 s each on 4 vCPUs (AMD EPYC), summing to 27 s.", "Its runs, timed or not, include those on the perfect crystal, and the semilocal search for the defect's structures."]}}